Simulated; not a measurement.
{"material": "amorphous Sn₃₈Zn₃₇Ga₂₅ oxide", "family": "amorphous oxide semiconductors", "design": {"base": "Zn", "second": "Sn", "second_percent": 38, "third": "Ga", "third_percent": 25, "fourth": null, "fourth_percent": 0}, "nominal_atomic_percent": {"Ga": 9.98, "O": 60.08, "Sn": 15.17, "Zn": 14.77}, "method": "One cell of this glass, which learned potentials quenched from the melt and DFT then relaxed. One cell's values scatter about the glass's. Springs kept the hot anions from pairing. So fast a quench leaves more disorder than a real glass has, and the composition may really crystallise or unmix. VASP then calculated the cells in r²SCAN+rVV10 at one k-point, without spin. A cell counts as relaxed if no force is over 0.15 eV/Å. A learned potential proposes how the ions follow a strain or a field, and directions in which it slides are pinned. That can leave one cell's modulus a fifth too high. The moduli are Voigt's averages, an upper bound. Neighbours are counted within 1.32 times the cation's usual distance to its three nearest anions, and their means are over the cations. The mean bond length averages each kind of bond's median. The formation energy is from the elements' crystals and molecules, whose runs had their own cutoff and k-meshes, with no correction. The electrons' responses are plain r²SCAN's. ε∞ is from our DFT code, by perturbation theory on a 3×3×3 mesh, with the cells as VASP had relaxed them. The ions' part of κ is VASP's, with Born charges from a finite field at one k-point. The spectrum is VASP's, of independent electrons on a 3×3×3 mesh, with the empty bands raised by HSE06's shift. Tauc's line is fitted where α is 30,000 to 200,000 per cm, and no gap is given where it ends well below the cells' lowest transitions. The index is at 633 nm, from our DFT code's ε∞, with that spectrum's dispersion.", "check_against_measurements": {"summary": "Against measurements on dense films and bulk glasses of oxides and oxynitrides, this method's mean error, and its root-mean-square error in a change, were: density 1% low and 5% (45 cases); Young's modulus 18% low and 21% (29 cases); index 1% high and 3% (34 cases); dielectric constant κ 3% low and 37% (76 cases); Tauc gap 13% low and 23% (31 cases, and 1 with no value). Over amorphous materials of all sorts, they were 1% high and 2% for 50 bond lengths, and 1% high and 13% for 53 coordination numbers. No formation energy or thermal conductivity was compared. Those cases had ε∞ from VASP's finite field at one k-point, so the index and κ with our DFT code's ε∞ haven't been compared with measurements.", "properties": {"density": {"bar": "met", "least_change_taken_as_resolved": "12%"}, "Young's modulus": {"bar": "missed, with an error in a change of 21% (23% among films), against a bar of 11% and 64% for predicting no change", "least_change_taken_as_resolved": "26%"}, "refractive index": {"bar": "missed, with an error in a change of 4.1% among films, against a bar of 3.5% and 19% for predicting no change", "least_change_taken_as_resolved": "7%"}, "dielectric constant κ": {"bar": "missed, with an error in a change of 37% (45% among films), against a bar of 15% and 90% for predicting no change", "least_change_taken_as_resolved": "57%"}, "mean bond length": {"bar": "missed, with an error in a change of 2.7% among films, against a bar of 2% and 22% for predicting no change", "least_change_taken_as_resolved": "4%"}, "mean coordination number": {"bar": "missed, with an error in a change of 13% (15% among films), against a bar of 10% and 69% for predicting no change", "least_change_taken_as_resolved": "17%"}}}, "atoms_in_the_cell": {"Ga": 10, "O": 60, "Sn": 15, "Zn": 15}, "density_g_per_cm3": 6.109, "youngs_modulus_gpa": 110.162, "mean_coordination": 5.075, "mean_bond_length_angstrom": 2.006, "formation_energy_ev_per_atom": -1.778, "static_dielectric_constant": 14.506, "refractive_index": 2.082, "bulk_modulus_gpa": 119.745, "shear_modulus_gpa": 40.902, "electronic_dielectric_constant": 4.148, "hse06_gap_between_levels_at_gamma_ev": 2.674, "failures": [], "structure_from_the_learned_potential": {"cubic_cell_side_angstrom": 10.65, "positions_angstrom": {"Ga": [[3.687, 4.322, 7.449], [8.864, 6.22, 1.758], [2.55, 6.268, 5.323], [1.672, 5.934, 8.886], [8.176, 1.013, 8.608], [1.213, 7.904, 0.413], [0.148, 4.599, 4.265], [5.267, 10.346, 3.956], [1.472, 1.185, 7.843], [4.642, 3.456, 4.52]], "O": [[4.717, 10.568, 2.021], [0.629, 10.277, 7.074], [1.428, 8.029, 2.313], [7.333, 10.142, 1.083], [7.039, 6.125, 2.058], [0.878, 3.769, 0.902], [10.106, 5.296, 2.737], [1.963, 6.199, 0.322], [8.333, 0.51, 6.851], [9.153, 2.573, 8.995], [5.692, 0.307, 5.953], [5.679, 4.85, 10.266], [7.529, 7.429, 9.893], [9.25, 2.062, 1.545], [4.324, 6.619, 5.047], [6.457, 7.669, 7.39], [6.454, 1.609, 8.644], [8.929, 7.908, 2.66], [3.676, 8.946, 6.961], [2.903, 9.092, 0.379], [4.372, 7.074, 9.552], [4.076, 2.576, 8.29], [1.823, 5.359, 3.914], [3.323, 3.887, 5.7], [0.838, 10.431, 4.357], [8.489, 3.273, 6.034], [5.108, 9.962, 9.118], [9.984, 10.136, 2.203], [5.396, 4.444, 3.226], [1.646, 1.145, 1.872], [0.618, 2.822, 4.069], [3.585, 3.867, 1.29], [1.604, 7.805, 8.991], [9.075, 1.032, 4.323], [2.433, 5.836, 7.129], [1.086, 1.858, 9.657], [6.145, 2.46, 1.069], [9.482, 8.614, 5.171], [2.921, 4.58, 9.174], [3.576, 9.574, 4.182], [3.597, 1.494, 0.093], [8.136, 5.133, 7.926], [0.762, 2.652, 6.96], [6.073, 8.589, 4.2], [5.426, 5.072, 7.485], [7.153, 6.147, 4.866], [0.331, 9.608, 10.484], [6.49, 1.095, 3.621], [3.786, 1.998, 3.806], [6.04, 3.095, 5.676], [8.695, 10.034, 9.321], [2.854, 0.945, 6.427], [4.331, 7.086, 2.055], [9.618, 7.69, 7.952], [10.318, 5.266, 5.918], [0.04, 4.95, 8.976], [8.581, 4.858, 0.358], [9.931, 7.352, 0.392], [2.53, 10.576, 8.851], [1.393, 7.864, 5.285]], "Sn": [[7.397, 1.56, 5.382], [3.463, 8.726, 8.973], [6.136, 6.35, 8.945], [9.0, 9.199, 0.646], [0.025, 8.697, 3.505], [2.443, 3.185, 10.455], [9.874, 3.888, 7.409], [5.588, 6.453, 3.454], [4.752, 0.784, 7.667], [7.057, 4.769, 6.274], [4.33, 1.981, 1.918], [10.592, 1.291, 2.958], [9.803, 3.347, 0.096], [1.907, 0.229, 0.149], [2.274, 9.727, 5.69]], "Zn": [[5.591, 10.131, 0.319], [5.651, 3.036, 9.63], [10.348, 7.181, 6.285], [9.838, 10.548, 5.762], [2.088, 2.439, 5.259], [7.859, 8.619, 8.228], [1.42, 5.411, 2.012], [7.871, 7.995, 4.357], [9.15, 6.302, 9.389], [6.556, 4.395, 1.365], [0.074, 9.135, 8.553], [7.504, 1.231, 1.963], [3.366, 8.735, 2.395], [5.204, 8.082, 6.016], [4.001, 5.879, 0.553]]}}, "structure_relaxed_by_dft": {"cubic_cell_side_angstrom": 10.63, "positions_angstrom": {"Ga": [[3.677, 4.306, 7.45], [8.837, 6.21, 1.748], [2.553, 6.234, 5.326], [1.668, 5.918, 8.896], [8.152, 1.011, 8.589], [1.212, 7.898, 0.405], [0.136, 4.578, 4.264], [5.254, 10.33, 3.945], [1.484, 1.205, 7.83], [4.636, 3.448, 4.522]], "O": [[4.704, 10.549, 2.017], [0.632, 10.268, 7.063], [1.424, 7.984, 2.313], [7.315, 10.117, 1.092], [7.006, 6.137, 2.02], [0.865, 3.779, 0.946], [10.077, 5.316, 2.752], [1.959, 6.184, 0.312], [8.313, 0.504, 6.827], [9.132, 2.568, 8.957], [5.688, 0.29, 5.92], [5.668, 4.831, 10.236], [7.511, 7.427, 9.886], [9.245, 2.05, 1.514], [4.33, 6.59, 5.036], [6.448, 7.651, 7.369], [6.43, 1.609, 8.596], [8.899, 7.901, 2.657], [3.67, 8.938, 6.947], [2.901, 9.08, 0.384], [4.365, 7.06, 9.532], [4.043, 2.553, 8.258], [1.819, 5.331, 3.913], [3.305, 3.898, 5.687], [0.833, 10.41, 4.339], [8.48, 3.278, 5.985], [5.105, 9.942, 9.091], [9.989, 10.105, 2.183], [5.431, 4.416, 3.226], [1.651, 1.157, 1.873], [0.599, 2.8, 4.066], [3.584, 3.868, 1.334], [1.602, 7.801, 8.971], [9.034, 1.011, 4.289], [2.432, 5.834, 7.14], [1.064, 1.871, 9.664], [6.14, 2.449, 1.035], [9.465, 8.597, 5.172], [2.917, 4.552, 9.183], [3.561, 9.546, 4.174], [3.589, 1.507, 0.103], [8.121, 5.121, 7.91], [0.775, 2.67, 6.947], [6.059, 8.571, 4.176], [5.415, 5.066, 7.467], [7.157, 6.132, 4.843], [0.332, 9.603, 10.464], [6.456, 1.141, 3.598], [3.767, 1.986, 3.811], [6.018, 3.076, 5.704], [8.68, 10.019, 9.306], [2.858, 0.941, 6.402], [4.303, 7.057, 2.053], [9.605, 7.675, 7.948], [10.311, 5.259, 5.924], [0.032, 4.913, 8.984], [8.555, 4.829, 0.362], [9.913, 7.333, 0.389], [2.533, 10.572, 8.839], [1.395, 7.841, 5.275]], "Sn": [[7.38, 1.559, 5.362], [3.46, 8.712, 8.957], [6.129, 6.335, 8.93], [8.973, 9.174, 0.645], [0.02, 8.666, 3.5], [2.425, 3.192, 10.491], [9.85, 3.877, 7.388], [5.581, 6.438, 3.433], [4.738, 0.773, 7.63], [7.04, 4.765, 6.256], [4.347, 1.986, 1.929], [10.568, 1.28, 2.943], [9.808, 3.34, 0.067], [1.906, 0.236, 0.155], [2.26, 9.707, 5.676]], "Zn": [[5.581, 10.124, 0.313], [5.6, 3.004, 9.611], [10.346, 7.169, 6.287], [9.821, 10.531, 5.748], [2.097, 2.431, 5.222], [7.842, 8.61, 8.204], [1.422, 5.442, 2.028], [7.855, 7.982, 4.372], [9.134, 6.292, 9.376], [6.58, 4.38, 1.334], [0.072, 9.133, 8.536], [7.503, 1.236, 1.952], [3.358, 8.71, 2.392], [5.192, 8.072, 5.998], [4.008, 5.853, 0.548]]}}, "run_times": ["r²SCAN response to a field in our DFT code, 4 runs (98 to 100 atoms): 29 to 42 s each on one H100."]}